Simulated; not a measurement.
{"formula": "C5H11N", "space_group": "P2_1/c", "property": "relaxed structure and formation energy", "method": {"name": "r²SCAN+rVV10", "program": "dft", "known_error": "On molecular and organic crystals with hydrogen in our tests, none with a Hubbard U, it put 14 formation energies 0.1 eV per atom below their measured enthalpies, and made volumes 5% too small, on average. Its competing phases and elements may have used any of our builds. Put on one zero, their energies agreed within 0.13 meV per atom in nine of ten, but about one magnetic run in fifty ended in another state."}, "notes": ["The hull is built from a list of measured and predicted phases of these elements, in the same method. Most of those were relaxed by a learned potential and then loosely by DFT, which in a few left the potential's cell as it was.", "The formation energy leaves out zero-point energy, which matters with so much hydrogen, and in our tests those of compounds rich in N–H bonds lay 0.06 to 0.19 eV per atom below their measured enthalpies.", "The cohesive energy is relative to free atoms, and not to free molecules.", "An organic compound can lie far above the hull and still keep, since its bonds change only over high barriers.", "The groups are judged by their atoms' distances, and leave out bonds to metals.", "A label such as C1 counts that element's sites, in the structure's order.", "The formation energy is relative to graphite, H₂ molecules and N₂ molecules.", "Our list of phases has no other structure of this formula, so none was compared.", "In a crystal of molecules, the gap in r²SCAN+rVV10 was typically 35 to 45% narrower than by G₀W₀ in our tests."], "values": {"formation_energy_eV_per_atom": -0.16, "energy_above_hull_meV_per_atom": 78, "cohesive_energy_eV_per_atom": 4.22, "band_gap_eV": 4.64, "gap_is_direct": false, "least_direct_gap_eV": 4.75, "density_g_per_cm3": 1.12, "volume_Å3_per_atom": 7.45, "magnetic_order": "none", "covalent_groups_of_non_metals_per_formula_unit": {"C5H11N": 1}, "dimensions_of_bonding": 0, "is_polar": false, "nearest_neighbours_Å": {"H–N": 1.03, "C–H": 1.09}, "neighbours": {"C1, C2 and C4": "2 H at 1.09 to 1.10 Å (107 to 108° apart) and 2 C at 1.52 to 1.53 Å (C–C–C 110 to 111°)", "C3 and C5": "2 H at 1.09 to 1.11 Å (107° apart), 1 N at 1.46 Å and 1 C at 1.52 Å (N–C–C 110°)", "H1, H2, H3, H4, H5, H6, H7, H8, H9 and H10": "1 C at 1.09 to 1.11 Å", "H11": "1 N at 1.03 Å, facing 1 N at 2.07 Å (N–H···N 170°)", "N": "1 H at 1.03 Å and 2 C at 1.46 Å (C–N–C 112°)"}, "lowest_mixture_of_other_formulas": [{"formula": "CH4", "space_group": "I-43m", "share_of_atoms": 0.588, "formation_energy_eV_per_atom": -0.258, "structure_is_from": "the Materials Project"}, {"formula": "NH3", "space_group": "P2_13", "share_of_atoms": 0.235, "formation_energy_eV_per_atom": -0.365, "structure_is_from": "the Materials Project"}, {"formula": "C", "share_of_atoms": 0.176}], "energy_above_that_mixture_meV_per_atom": 78}, "measured": ["Measured at 150 K: a = 8.699 Å, b = 5.264 Å, c = 12.010 Å and β = 96.80° (Parkin et al., Acta Crystallographica B, 2004; COD 2102305). The relaxed volume is 7.2% smaller. In the measured cell, the relaxed fractional coordinates put every atom but H within 0.07 Å of its measured place, and every H within 0.24 Å. A measured place of H is often rough, above all where it was found with X-rays, which hardly see H and put it too near the atom that it is bonded to.", "The measured bulk modulus is 6.4 ± 0.4 GPa, extrapolated to zero pressure from 0.22 GPa, where it crystallises, at room temperature, by neutron diffraction under pressure, on a deuterated powder (Budd et al., Chemistry Central Journal, 2015).", "Measured: volume 8.03 Å³/atom (150 K, diffraction)."], "structure": {"cell": {"a": 8.441, "b": 5.137, "c": 11.781, "beta": 97.21}, "sites": [["C", "4e", 0.1297, 0.1654, 0.1215], ["C", "4e", 0.1836, 0.1663, 0.2502], ["C", "4e", 0.2671, 0.5882, 0.7874], ["C", "4e", 0.2707, 0.1038, 0.0566], ["C", "4e", 0.3487, 0.6503, 0.6003], ["H", "4e", 0.0375, 0.0161, 0.1016], ["H", "4e", 0.0747, 0.1482, 0.5938], ["H", "4e", 0.0818, 0.196, 0.2977], ["H", "4e", 0.1789, 0.7481, 0.7751], ["H", "4e", 0.2327, 0.0898, 0.9646], ["H", "4e", 0.2671, 0.1724, 0.7712], ["H", "4e", 0.2613, 0.6905, 0.0801], ["H", "4e", 0.3122, 0.5823, 0.8787], ["H", "4e", 0.3589, 0.2612, 0.07], ["H", "4e", 0.4526, 0.695, 0.5567], ["H", "4e", 0.4597, 0.6984, 0.2491], ["N", "4e", 0.4012, 0.6329, 0.7228]], "relaxed_in": "r²SCAN+rVV10", "before_relaxation": {"source": "a measured one from the Crystallography Open Database", "space_group": "P2_1/c", "cell": {"a": 8.699, "b": 5.264, "c": 12.01, "beta": 96.8}, "sites": [["C", "4e", 0.1339, 0.1548, 0.1237], ["C", "4e", 0.1862, 0.1566, 0.249], ["C", "4e", 0.269, 0.5897, 0.7851], ["C", "4e", 0.2699, 0.0963, 0.0589], ["C", "4e", 0.3484, 0.6485, 0.6014], ["H", "4e", 0.0539, 0.0248, 0.107], ["H", "4e", 0.0913, 0.1782, 0.601], ["H", "4e", 0.0956, 0.1759, 0.2895], ["H", "4e", 0.1967, 0.7321, 0.7713], ["H", "4e", 0.2323, 0.078, 0.9791], ["H", "4e", 0.257, 0.2005, 0.7668], ["H", "4e", 0.2749, 0.7104, 0.0885], ["H", "4e", 0.3065, 0.5811, 0.8652], ["H", "4e", 0.3447, 0.236, 0.0689], ["H", "4e", 0.4379, 0.6805, 0.5609], ["H", "4e", 0.445, 0.735, 0.2426], ["N", "4e", 0.4001, 0.6276, 0.7212]]}}, "notes_on_the_results": {"notes": ["DFT reaches this structure both by itself and after a learned potential has taken the relaxation's first steps. No distortion of lower symmetry was looked for, except any that an order of spins or orbitals brings, so the crystal may be unstable against one.", "Its volume ends 7% smaller than in the measured structure from which it began. The calculation leaves out thermal and zero-point expansion.", "The strongest bonds, judged by their lengths, form separate C₅H₁₁N groups, and the shortest contact between those is H–N at 2.07 Å. Between atoms other than H it is N–N at 3.09 Å.", "The relaxed crystal is itself among the listed phases, and the Materials Project or the COD lists a sample in its space group.", "No moments survive from a start with parallel spins.", "The band gap is indirect, from the zone-boundary point k = (0.5, 0, 0) to Γ. The least direct gap lies at a point near k = (0.17, 0, 0). Here k is in the reciprocal axes of the conventional cell."]}, "run_times": {"relaxation_and_ground_state": ["The learned potential PET-MAD, first guess at the structure, which DFT may not use (68 atoms): 26 s on 4 vCPUs (AMD EPYC).", "r²SCAN+rVV10 single point, 2 runs (68 atoms, 18 k-points, spin-polarised): 9 to 12 s each on 16 vCPUs (AMD EPYC).", "r²SCAN+rVV10 relaxation, 3 runs (68 atoms): from 15 s (80 k-points, 2 steps) to 20 s (18 k-points, 11 steps) on 16 vCPUs (AMD EPYC), summing to 53 s.", "r²SCAN+rVV10 single point with band energies, 2 runs (68 atoms, 24 k-points): 9 s (bands at 21 k-points) and 19 s (bands at 58 k-points) on 16 vCPUs (AMD EPYC).", "Together these used 29 vCPU-minutes."]}}